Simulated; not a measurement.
{"material": "TiCo₂Ga on 4H-SiC(0001)", "family": "contacts to silicon carbide", "design": {"semiconductor": "4H-SiC", "face": "(0001)", "contact": "TiCo2Ga"}, "method": "Our DFT code. The contact is strained by up to 7% to fit the semiconductor's face, in up to eight orientations. For each, the learned potential PET-MAD searches where the two crystals end and how their outer atoms lie. Cells are ranked by its interface energy plus its energy for straining 1 nm of the contact. The lowest four, of those within 0.4 J/m² of the lowest, are relaxed in r²SCAN with PAW at 480 eV. Each alternates semiconductor and contact, with no vacuum and two interfaces, which are searched separately. Unless the face is polar, its barrier is the mean of the two. The electrostatic potential in the semiconductor's middle places the bulk's HSE06 band edges against r²SCAN's Fermi level, and the result is the mean over the cells. A cell's k-mesh is shifted to leave out the zone's centre and its other high-symmetry points, so that r²SCAN's narrow gap holds the Fermi level back less. VASP supplied the edges' small steps from the k-mesh to the true extrema, and the valence edge's rise by spin–orbit coupling.", "check_against_measurements": {"summary": "This method failed its comparison with measurements on such contacts. Against 8 published barriers of cleanly laid or reacted contacts on bare 6H-SiC, it was 0.39 eV off (root mean square), and 0.18 eV too high on average. Seven more, on oxygen-covered 3C-SiC, were 0.71 eV too low. Over all 15, the difference between two contacts was 0.51 eV off, which is worse than the 0.41 eV of predicting none, and had the right sign in only 12 of 23 pairs that differ by 0.2 eV or more. Most compounds, and interface energies, are unchecked. The calculated gaps are 0.11 to 0.14 eV under the measured ones in Hara's thesis (Kyoto University). So these values are this method's, and aren't known to be a real contact's.", "properties": {}}, "no_result": "1 of its 1 cells gave no result, as their electrons didn't reach self-consistency, their distances or energies were impossible, or their runs were lost.", "run_times": ["structure search with the learned potential PET-MAD (177 atoms): 861 s on 16 vCPUs (AMD EPYC)."]}